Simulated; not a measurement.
{"formula": "WCoNi2", "space_group": "I-4m2", "property": "magnetic ordering temperature, exchange couplings and magnons", "method": {"name": "r²SCAN linear response, with a classical Monte Carlo", "program": "The DFT code and UppASD 6.0.2"}, "notes": ["The spins are turned slightly, with all the electrons free to relax, and the energy is mapped on E = −Σ J e·e over pairs of unit vectors, so a positive J favours parallel spins.", "The model leaves out anisotropy, which can hold a collinear order against a small gain.", "The Curie–Weiss temperature is much rougher than an ordering temperature, and can have the wrong sign where couplings compete.", "A coupling's neighbours are the number of such pairs that an atom of its first site has, on average.", "An element's sites are numbered as they come in the structure.", "The values leave out spin–orbit coupling.", "The remaining notes are on the crystal's structure and ground state.", "r²SCAN puts the magnetic metals Cr, Fe and Co too low in energy beside many of their compounds, so one that has been made can seem unstable, most of all where that element is among its competing phases.", "r²SCAN can give a metal moments that are too large, or that the real one lacks, and can choose the wrong order."], "caution": "Some of these results are doubtful; see the notes after them.", "structure": {"cell": {"a": 3.594, "c": 7.171}, "sites": [["W", "2a", 0, 0, 0], ["Co", "2c", 0, 0.5, 0.25], ["Ni", "2b", 0, 0, 0.5], ["Ni", "2d", 0, 0.5, 0.75]], "relaxed_in": "r²SCAN", "starting_structure": "a calculated one from the Alexandria database"}, "values": {"neel_temperature_K": null, "mean_field_temperature_K": null, "curie_weiss_temperature_K": -225, "model_keeps_the_order": false, "magnon_bandwidth_meV": null, "mean_spins_with_what_they_induce_μB": {"Co": 0.68}, "chief_couplings": [{"pair": "Co–Co", "distance_Å": 3.59, "neighbours": 4, "spins": "parallel", "J_meV": 0.11}, {"pair": "Co–Co", "distance_Å": 4.39, "neighbours": 8, "spins": "opposed", "J_meV": -3.99}, {"pair": "Co–Co", "distance_Å": 5.08, "neighbours": 4, "spins": "parallel", "J_meV": -3.74}, {"pair": "Co–Co", "distance_Å": 6.72, "neighbours": 16, "spins": "opposed", "J_meV": -0.28}, {"pair": "Co–Co", "distance_Å": 7.17, "neighbours": 2, "spins": "parallel", "J_meV": -3.7}, {"pair": "Co–Co", "distance_Å": 7.19, "neighbours": 4, "spins": "parallel", "J_meV": -1.83}, {"pair": "Co–Co", "distance_Å": 8.03, "neighbours": 8, "spins": "parallel", "J_meV": 0.45}, {"pair": "Co–Co", "distance_Å": 8.03, "neighbours": 8, "spins": "parallel", "J_meV": -0.07}, {"pair": "Co–Co", "distance_Å": 10.77, "neighbours": 4, "spins": "parallel", "J_meV": 0.57}, {"pair": "Co–Co", "distance_Å": 10.77, "neighbours": 16, "spins": "parallel", "J_meV": 0.15}]}, "ground_state": {"method": "r²SCAN", "program": "dft", "energy_above_hull_meV_per_atom": 61, "magnetic_order": "antiferromagnetic"}, "notes_on_the_results": {"notes": ["In this calculation it is a metal. The moment on Ni2 (0.13 μB) counts as induced, and not as a spin. Induced moments are by Hirshfeld's partitioning.", "All of one atom's couplings add up to: Co +16.8 meV. In such a sum each counts as positive where it favours this order. The model fades them out between 12 and 24 Å, and each sum is of the faded ones, though the chief couplings are given whole. Couplings that aren't listed change these sums markedly. In the model, parallel spins lie 37 meV per spin above this order, with the structure held.", "Cooled in UppASD, the model ends in a spiral or canted state, 2.1 meV per spin below this order. That gain is 20.2% of the cooled state's energy. In that state the Co–Co pairs at 4.39 Å that are opposed in this order have a mean cosine of −0.14, and the Co–Co pairs at 5.08 Å that are parallel in this order have a mean cosine of −0.60.", "In a classical Monte Carlo (UppASD) the cooled state orders at 43 K, against 80 K in mean field. Since that state isn't the collinear order that was calculated, neither of its temperatures is given as a value. Couplings from small turns may not hold so far from the calculated order, so they suggest only that turning some spins would lower it. Moments this small change their size as they turn, which the model leaves out, so the temperatures may be wrong by a factor of two or more.", "The response is on a k-mesh of 1,000 points, with a smearing of 0.1 eV.", "A metal's distant couplings converge slowly. In our test on 142 metals of up to 16 atoms, by the force theorem, a k-mesh 1.5 times as fine, with the couplings faded out by 36 Å, changed the mean-field temperature by a median 1%. It changed those stiffnesses and magnon speeds that we would give as values by a median 3%, and one in ten by over 14%, and it reversed the order's stability against small turns in 9 of the metals."]}, "run_times": {"this_property": ["r²SCAN single point (8 atoms, 192 k-points, spin-polarised, light settings): 13 s on 4 vCPUs (AMD EPYC).", "r²SCAN single point with exchange couplings (8 atoms, 1,000 k-points, spin-polarised): 9.8 min on 16 vCPUs (Intel Xeon).", "UppASD, classical Heisenberg Monte Carlo temperature scan with the model's ground state (2 spins and 1,246 couplings per cell, supercells of some thousands of spins): 12 min on 4 vCPUs (AMD EPYC).", "Together these used 3.4 vCPU-hours."]}}